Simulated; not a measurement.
{"formula": "Rb3Hg2MnCl9", "space_group": "P-3m1", "property": "magnetic ground state among collinear orders", "method": {"name": "r²SCAN+U+rVV10 (U = 1.7 eV on Mn)", "program": "dft", "known_error": "On oxides and halides with a U in our tests, it told rightly whether a magnet has a net moment or is an antiferromagnet in 158 of 184, missed measured ordered moments by 0.3 μB on average, and gave an order to 10 of 11 that really have none. Its competing phases and elements may have used any of our builds. Put on one zero, their energies agreed within 0.13 meV per atom in nine of ten, but about one magnetic run in fifty ended in another state."}, "notes": ["The moments are spins alone, and a site's is that within a sphere whose radius is about 0.4 of its atom's shortest bond.", "The values with spin–orbit coupling rest on a further run, with no atom moved and the spins started along c. All the others leave it out.", "In our tests on five chlorides and bromides, the gap in r²SCAN with a U was up to 1.5 eV too narrow."], "caution": "Some of these results are doubtful; see the notes after them.", "structure": {"cell": {"a": 7.313, "c": 8.964}, "sites": [["Rb", "1a", 0, 0, 0], ["Rb", "2d", "1/3", "2/3", 0.3319], ["Hg", "2d", "1/3", "2/3", 0.8262], ["Mn", "1b", 0, 0, 0.5], ["Cl", "3e", 0.5, 0, 0], ["Cl", "6i", 0.1618, 0.8382, 0.6603]], "relaxed_in": "r²SCAN+U+rVV10 (U = 1.7 eV on Mn)", "starting_structure": "a calculated one from the Alexandria database"}, "values": {"magnetic_order": "antiferromagnetic", "kind_of_order_is_decided_in_this_method": true, "net_moment_μB_per_formula_unit": 0.0, "site_moments_μB": {"Mn": [4.43, -4.43]}, "with_spin_orbit": {"sizes_of_spin_moments_μB": {"Mn": 4.43}}, "without_it_on_the_same_k_points": {"sizes_of_spin_moments_μB": {"Mn": 4.43}}, "list_of_orders": [{"order": "the ground state's order (spins opposed in 2/3 of the Mn–Mn pairs at 7.31 Å and all at 8.96 Å)", "energy_meV_per_magnetic_atom": -12.9}, {"order": "spins opposed in 2/3 of the Mn–Mn pairs at 7.31 Å and none at 8.96 Å", "energy_meV_per_magnetic_atom": -12.3}, {"order": "spins opposed in none of the Mn–Mn pairs at 7.31 Å and all at 8.96 Å", "energy_meV_per_magnetic_atom": -1.0}, {"order": "parallel spins", "energy_meV_per_magnetic_atom": 0}]}, "ground_state": {"method": "r²SCAN+U+rVV10", "program": "dft", "energy_above_hull_meV_per_atom": 31}, "notes_on_the_results": {"notes": ["By their coarse meshes of k-points, the list's energies can be several meV off.", "Spins are opposed in 2/3 of the Mn–Mn pairs at 7.31 Å and in all at 8.96 Å. The spins form alternating (011) layers, 5.2 Å apart. With its spins parallel, the net moment is 5.00 μB per formula unit, which counts the spin outside the spheres too.", "This is the lowest state found from four collinear starts. The list's distances and energies, per Mn, are from rougher runs with fewer k-points, on the structure relaxed from parallel spins. With the full k-points, and relaxed only where that promised a gain, this state lies 12.8 meV per Mn below parallel spins. Relaxing this order promised next to no gain, so its structure is the one to which the parallel start relaxed.", "By our own fit to the orders' energies, the Mn–Mn pairs at 7.31 Å favour opposed spins, yet this order has 1/3 of them parallel. So a non-collinear order, which this search leaves out, may be lower.", "The electrons with a U may settle in several states, and this is the lowest that a search found in this cell."]}}